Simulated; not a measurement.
{"series": "Reduction of Cr(VI) with 2 × L, at a net charge of −1, to Cr(III), with a proton for each electron", "what_changes": "the ligand L", "about": "These values are gathered from the members' own records, and the series may have further members that aren't given here. A pair of members is compared in the methods that have both. The methods disagree on it if two put it in opposite orders, each by more than any stated margin, and it's otherwise too close to tell if one is within that margin. Signs are counted likewise. A percentage is null where the mean size is within the margin. Agreement between methods doesn't show that they're right.", "quantities": [{"quantity": "standard potential against the hydrogen electrode, in V, with 12 outer waters", "methods_and_checks": ["Single points in def2-TZVPD and SMD water, with any CCSD(T) in a local approximation (DLPNO) and near its basis limit, on B3LYP-D4's structures and vibrations of the lowest forms that a learned potential proposed, at 25 °C. Any CCSD(T) has ωB97M-V's outer waters. All methods share their arrangements, which scatter by about 6 kJ/mol a solute, so small differences between members may be chance. Against 76 potentials that were measured, or follow from measured constants, ωB97M-V's values with 12 outer waters were 0.20 V off on average (34% of their mean size), with a mean error of +0.12. The other methods' average misses were: PBE0-D3(BJ) 0.19, r²SCAN-D4 0.31, CCSD(T) 0.08 (on 12). Between like-charged cases that differ only in the ion or the ligand, the 104 changes were off by 35% of their measured mean size, and 96% of the 83 of 0.2 V or more had the right sign. Within one oxidation state, the 46 changes were off by 14% of their measured mean size, and 100% of the 35 of 0.2 V or more had the right sign. The check of ωB97M-V, whose marks were 0.3 V, 50% and 85%, was passed."], "members": [{"member": "chloride", "note": "[CrO₂Cl₂(OH)]⁻ + H₂O + 3 H⁺ + 3 e⁻ ⇌ [CrCl₂(OH)₂(H₂O)₂]⁻. Its record lists a doubt.", "ωB97M-V": 1.78, "PBE0-D3(BJ)": 1.62, "r²SCAN-D4": 1.1}, {"member": "fluoride", "note": "[CrO₂F₂(OH)]⁻ + H₂O + 3 H⁺ + 3 e⁻ ⇌ [CrF₂(OH)₂(H₂O)₂]⁻.", "ωB97M-V": 1.88, "PBE0-D3(BJ)": 1.7, "r²SCAN-D4": 1.16}], "agreement": {"margin": 0.05, "all methods": {"on_each_member's_sign": {"agree": 2, "disagree": 0}, "on_each_pair's_order": {"agree": 1, "disagree": 0}}, "PBE0-D3(BJ) against ωB97M-V": {"on_each_member's_sign": {"agree": 2, "disagree": 0}, "on_each_pair's_order": {"agree": 1, "disagree": 0}, "mean_difference": -0.17, "mean_absolute_difference_as_percent_of_the_mean_size": 9.3, "mean_absolute_difference_in_changes_between_members_as_percent_of_their_mean_size": 20.0}, "r²SCAN-D4 against ωB97M-V": {"on_each_member's_sign": {"agree": 2, "disagree": 0}, "on_each_pair's_order": {"agree": 1, "disagree": 0}, "mean_difference": -0.7, "mean_absolute_difference_as_percent_of_the_mean_size": 38.3, "mean_absolute_difference_in_changes_between_members_as_percent_of_their_mean_size": 40.0}}}, {"quantity": "standard potential against the hydrogen electrode, in V, with no outer waters", "methods_and_checks": ["Single points in def2-TZVPD and SMD water, with any CCSD(T) in a local approximation (DLPNO) and near its basis limit, on B3LYP-D4's structures and vibrations of the lowest forms that a learned potential proposed, at 25 °C. Each species' form was chosen by ωB97M-V, allowing for outer waters, and so needn't be its lowest without them, or in another method. Against 76 potentials that were measured, or follow from measured constants, ωB97M-V's values with no outer waters were 0.47 V off on average (83% of their mean size), with a mean error of +0.43. The other methods' average misses were: PBE0-D3(BJ) 0.36, r²SCAN-D4 0.27, LC-ωPBE-D3(BJ) 0.44, CCSD(T) 0.29 (on 12). Between like-charged cases that differ only in the ion or the ligand, the 104 changes were off by 29% of their measured mean size, and 99% of the 83 of 0.2 V or more had the right sign. Within one oxidation state, the 46 changes were off by 18% of their measured mean size, and 100% of the 35 of 0.2 V or more had the right sign. The check of ωB97M-V, whose marks were 0.3 V, 50% and 85%, was missed."], "members": [{"member": "chloride", "note": "[CrO₂Cl₂(OH)]⁻ + H₂O + 3 H⁺ + 3 e⁻ ⇌ [CrCl₂(OH)₂(H₂O)₂]⁻. Its record lists a doubt.", "ωB97M-V": 1.58, "PBE0-D3(BJ)": 1.43, "r²SCAN-D4": 0.91, "LC-ωPBE-D3(BJ)": 1.51}, {"member": "fluoride", "note": "[CrO₂F₂(OH)]⁻ + H₂O + 3 H⁺ + 3 e⁻ ⇌ [CrF₂(OH)₂(H₂O)₂]⁻.", "ωB97M-V": 1.6, "PBE0-D3(BJ)": 1.43, "r²SCAN-D4": 0.88, "LC-ωPBE-D3(BJ)": 1.51}], "agreement": {"margin": 0.05, "all methods": {"on_each_member's_sign": {"agree": 2, "disagree": 0}, "on_each_pair's_order": {"agree": 0, "disagree": 0, "too_close_to_tell": 1}}, "PBE0-D3(BJ) against ωB97M-V": {"on_each_member's_sign": {"agree": 2, "disagree": 0}, "on_each_pair's_order": {"agree": 0, "disagree": 0, "too_close_to_tell": 1}, "mean_difference": -0.16, "mean_absolute_difference_as_percent_of_the_mean_size": 10.1, "mean_absolute_difference_in_changes_between_members_as_percent_of_their_mean_size": null}, "r²SCAN-D4 against ωB97M-V": {"on_each_member's_sign": {"agree": 2, "disagree": 0}, "on_each_pair's_order": {"agree": 0, "disagree": 0, "too_close_to_tell": 1}, "mean_difference": -0.695, "mean_absolute_difference_as_percent_of_the_mean_size": 43.7, "mean_absolute_difference_in_changes_between_members_as_percent_of_their_mean_size": null}, "LC-ωPBE-D3(BJ) against ωB97M-V": {"on_each_member's_sign": {"agree": 2, "disagree": 0}, "on_each_pair's_order": {"agree": 0, "disagree": 0, "too_close_to_tell": 1}, "mean_difference": -0.08, "mean_absolute_difference_as_percent_of_the_mean_size": 5.0, "mean_absolute_difference_in_changes_between_members_as_percent_of_their_mean_size": null}}}]}